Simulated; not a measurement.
{"formula": "Mg2CdSe3", "space_group": "Cc", "property": "quasiparticle band gap", "method": {"name": "G₀W₀ from r²SCAN, without phonons or spin–orbit coupling, but for the values that name the coupling", "program": "dft", "known_error": "In our tests on 44 semiconductors without heavy atoms, none an oxide, G₀W₀ from r²SCAN missed the measured band gap by 0.15 eV on average, and was more often too wide."}, "notes": ["For the gap with spin–orbit coupling, each band edge is moved as the coupling moves it in r²SCAN.", "Excitons absorb light below this gap: by some tens of meV in a covalent semiconductor, by up to several tenths of an eV in an oxide, and by 1 to 4 eV where molecular ions or separate groups, such as NO₂⁻ or VO₄³⁻, hold them.", "The DFT code gives the quasiparticle levels, and our own scripts extrapolate them in plane waves and k-points and interpolate them onto a denser mesh of k-points.", "Coordinates of k are in the reciprocal axes of the conventional cell."], "caution": "Some of these results are doubtful; see the notes after them.", "values": {"band_gap_eV": 3.55, "gap_type": "direct, or nearly so", "valence_top_at": "Γ", "conduction_bottom_at": "Γ", "least_direct_gap_eV": 3.55, "numerical_error_eV": 0.06, "quasiparticle_weight_at_valence_top": 0.78, "quasiparticle_weight_at_conduction_bottom": 0.82, "gap_between_the_same_states_in_r²SCAN_eV": 2.51, "gap_between_the_same_states_with_bare_exchange_eV": 8.5, "band_gap_with_spin_orbit_eV": 3.43, "gap_type_with_spin_orbit": "direct", "least_direct_gap_with_spin_orbit_eV": 3.43}, "structure": {"cell": {"a": 7.327, "b": 12.691, "c": 7.33, "beta": 109.48}, "sites": [["Mg", "4a", 0, 0.0828, 0], ["Mg", "4a", 0.0017, 0.2488, 0.5], ["Cd", "4a", 0.0019, 0.415, 0.001], ["Se", "4a", 0.3707, 0.0874, 0.1184], ["Se", "4a", 0.373, 0.2552, 0.6287], ["Se", "4a", 0.385, 0.4168, 0.129]], "relaxed_in": "r²SCAN+rVV10", "starting_structure": "a calculated one from the Alexandria database"}, "ground_state": {"method": "r²SCAN+rVV10", "program": "dft", "energy_above_hull_meV_per_atom": 17, "band_gap_eV": 2.45, "magnetic_order": "none"}, "notes_on_the_results": {"notes": ["G₀W₀ starts from r²SCAN without rVV10, whose gap on this structure is 2.51 eV.", "Other k-points, in another valley or along a flat band, lie so near an edge in energy that whether the gap is direct is too close to tell. Taken at face value, the valence band is 0.04 eV lower at a point near k = (0.06, 0.58, −0.03) than at Γ.", "On 24 k-points, with the screening and the empty bands cut off at 100 eV, G₀W₀'s gap is an unconverged 3.38 eV. Extrapolating the mesh, from 8 and 24 points, changes that by +0.03 eV. Extrapolating the basis, by runs with harder PAW files and cutoffs of up to 260 eV on a coarser mesh, and by a remainder that is fitted to higher cutoffs in small cells, changes it by +0.14 eV. The numerical error is about ±0.06 eV, mostly from the basis."]}, "run_times": {"this_property": ["G₀W₀@r²SCAN quasiparticle energies with their ground state, 3 runs (12 atoms): from 16 s (4 k-points, 817 bands, 100 eV screening cutoff) to 30 s (2×2×2 k-mesh, 817 bands, 100 eV screening cutoff) on 4 vCPUs (AMD EPYC), summing to 70 s.", "G₀W₀@r²SCAN quasiparticle energies with their ground state, 2 runs (12 atoms): 24 s (4 k-points, 1,634 bands, 165 eV screening cutoff) and 44 s (24 k-points, 817 bands, 100 eV screening cutoff) on 16 vCPUs (AMD EPYC).", "G₀W₀@r²SCAN quasiparticle energies with their ground state (12 atoms, 4 k-points, 3,146 bands, 260 eV screening cutoff): 46 s on 60 vCPUs (AMD EPYC).", "r²SCAN+rVV10 single point with band energies (12 atoms, 36 k-points, bands at 6 k-points): 17 s on 4 vCPUs (Intel Xeon 6975P-C).", "r²SCAN single point, 2 runs (12 atoms): 19 s (36 k-points) and 56 s (5×5×5 k-mesh) on 4 vCPUs (Intel Xeon).", "r²SCAN single point with band energies, 2 runs (12 atoms, 36 k-points): 28 s (bands at 13 k-points) and 73 s (bands at 78 k-points) on 4 vCPUs (Intel Xeon).", "r²SCAN+SOC single point with band energies (12 atoms, 36 k-points, with a search for the band edges over many further k-points): 33 s on 16 vCPUs (Intel Xeon).", "Together these used 90 vCPU-minutes."]}}